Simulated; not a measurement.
{"formula": "SrMgV(PO4)2", "space_group": "P-1", "property": "lattice thermal conductivity", "of": {"temperature_K": 300}, "method": {"name": "the phonons' Boltzmann equation with three-phonon, four-phonon and isotope scattering but none by spins, and wave-like tunnelling between branches, on forces from r²SCAN+U", "program": "The DFT code, phono3py 4.13 and FourPhonon 1.3, with our own scripts for the force constants", "known_error": "In our test of r²SCAN near 300 K on 44 crystals that are bonded in three dimensions, it lay typically 13% above single crystals' measured values and 50% above polycrystals', and one in ten was off by a factor of 2. None of those was a metal or a magnet, or held hydrogen."}, "notes": ["The crystal is taken as perfectly ordered, and any mixing of its elements on one kind of site, as in a solid solution, would usually lower the conductivity, and greatly if their masses differ widely.", "The conductivity is a mean over directions, for the perfect lattice as it is at 0 K, whether or not that survives to this temperature.", "The force constants were fitted to the forces in 70 randomly displaced supercells, with Born charges found by perturbation theory with PBEsol+U, on the crystal as relaxed in that, with a U of 2.4 eV on V.", "The forces are those of the antiferromagnetic state that was calculated, at 0 K. Heat that the spins carry is left out, and so is their scattering of phonons. That scattering would lower the lattice's part, above all where the spins are disordered. In our test at 300 K, MnF₂, MnO and MnTe, and NiO and Fe₂O₃ with a U, came out at 0.7 to 1.4 times their measured conductivities, but Cr₂O₃ at 3.4 times.", "The strongest bonds set the cubic forces' share, which says little of a loosely held atom.", "The carriers' medians are weighted by the heat that each mode carries, and that of the free path needn't be the product of the other two. These medians follow whichever modes still carry the heat, so more scattering can raise them.", "Branches are counted from the lowest at each wavevector.", "The phonons' mesh has 245 wavevectors, and a listed mode's share of the heat is that of all its equivalent wavevectors together. The modes nearest Γ also stand for the longer waves that the mesh misses, so their shares, and those of the lowest frequencies, depend on the mesh.", "Tunnelling between branches is in the conductivity, and is left out of the shares of the heat and of the medians.", "An element's sites are numbered in the order in which the structure lists them.", "The heat capacity and the diffusivity too are the vibrations' alone.", "Wavevectors q are in the reciprocal axes of the conventional cell.", "The remaining notes are on the crystal's structure and ground state.", "In our tests on oxides, the gap in r²SCAN with a U missed measured ones by 0.5 eV on average, and was about as often too wide as too narrow.", "r²SCAN+U can choose the wrong magnetic order, or give one to a crystal that really has none."], "values": {"conductivity_W_per_m_K": 2.6, "conductivity_by_axis_W_per_m_K": {"a": 3.0, "b": 2.2, "c": 2.4}, "principal_conductivities_W_per_m_K": [2.1, 2.5, 3.2], "isotopically_pure_conductivity_W_per_m_K": 2.6, "conductivity_in_100_nm_grains_W_per_m_K": 2.0, "conductivity_by_axis_within_one_100_nm_grain_W_per_m_K": {"a": 2.5, "b": 1.8, "c": 1.9}, "frequency_below_which_heat_is_carried_in_100_nm_grains_cm-1": {"50%": 66, "90%": 216}, "percent_of_heat_by_the_lowest_three_branches_in_100_nm_grains": 64, "lattice_thermal_diffusivity_mm2_per_s": 1.1, "isochoric_heat_capacity_MJ_per_m3_K": 2.31, "heat_carriers": {"median_free_path_nm": 24, "median_speed_km_per_s": 3.2, "median_lifetime_ps": 6.7, "percent_of_heat_capacity_that_carries_half_the_heat": 0.51}, "frequency_below_which_heat_is_carried_cm-1": {"50%": 60, "90%": 180}, "percent_of_heat_by_frequency_cm-1": {"0 to 50": 42, "50 to 100": 36, "100 to 150": 8, "150 to 200": 6, "200 to 250": 2, "250 to 300": 2, "over 300": 5}, "percent_of_heat_by_branch": {"1": 21, "2": 31, "3": 21, "4": 4, "5": 2, "6": 2, "7 to 78": 19}, "modes_that_carry_the_most_heat": [{"branch": 2, "at": "q = (0, 1/7, −1/5)", "equivalent_wavevectors": 2, "frequency_cm-1": 28, "speed_km_per_s": 3.2, "lifetime_ps": 56, "percent_of_heat": 4.9}, {"branch": 3, "at": "q = (1/7, 0, 0)", "equivalent_wavevectors": 2, "frequency_cm-1": 65, "speed_km_per_s": 6.3, "lifetime_ps": 9.6, "percent_of_heat": 3.8}, {"branch": 1, "at": "q = (1/7, 0, 0)", "equivalent_wavevectors": 2, "frequency_cm-1": 31, "speed_km_per_s": 3.3, "lifetime_ps": 32, "percent_of_heat": 3.5}, {"branch": 3, "at": "q = (0, 1/7, 0)", "equivalent_wavevectors": 2, "frequency_cm-1": 44, "speed_km_per_s": 6.1, "lifetime_ps": 12, "percent_of_heat": 3.5}, {"branch": 3, "at": "q = (0, 0, 1/5)", "equivalent_wavevectors": 2, "frequency_cm-1": 50, "speed_km_per_s": 6.0, "lifetime_ps": 10, "percent_of_heat": 3.1}, {"branch": 2, "at": "q = (0, 1/7, 0)", "equivalent_wavevectors": 2, "frequency_cm-1": 30, "speed_km_per_s": 3.8, "lifetime_ps": 20, "percent_of_heat": 2.3}, {"branch": 2, "at": "q = (0, 0, 1/5)", "equivalent_wavevectors": 2, "frequency_cm-1": 31, "speed_km_per_s": 3.7, "lifetime_ps": 20, "percent_of_heat": 2.3}, {"branch": 2, "at": "q = (1/7, 0, −1/5)", "equivalent_wavevectors": 2, "frequency_cm-1": 41, "speed_km_per_s": 4.0, "lifetime_ps": 14, "percent_of_heat": 2.2}], "heat_capacity_weighted_anharmonic_linewidth_percent_of_frequency": 2.6, "cubic_forces_at_classical_thermal_displacements_percent_of_harmonic": 13, "four_phonon_percent_of_heat_carrying_phonons_scattering": 11, "tunnelling_percent_of_conductivity": 15}, "structure": {"cell": {"a": 5.507, "b": 6.86, "c": 9.312, "alpha": 111.23, "beta": 101.26, "gamma": 97.72}, "sites": [["Sr", "2i", 0.2585, 0.2999, 0.053], ["Mg", "2i", 0.0037, 0.1062, 0.3403], ["V", "2i", 0.3591, 0.6426, 0.4393], ["P", "2i", 0.1556, 0.4753, 0.6992], ["P", "2i", 0.385, 0.9236, 0.237], ["O", "2i", 0.0023, 0.2491, 0.5732], ["O", "2i", 0.0395, 0.3778, 0.3007], ["O", "2i", 0.1644, 0.9527, 0.1205], ["O", "2i", 0.2532, 0.4892, 0.8664], ["O", "2i", 0.3326, 0.6955, 0.2299], ["O", "2i", 0.3547, 0.0237, 0.7946], ["O", "2i", 0.3691, 0.0845, 0.4011], ["O", "2i", 0.3791, 0.5518, 0.6394]], "relaxed_in": "r²SCAN+U (U = 1 eV on V)", "starting_structure": "a calculated one from the Materials Project"}, "ground_state": {"method": "r²SCAN+U", "program": "dft", "energy_above_hull_meV_per_atom": 18, "magnetic_order": "antiferromagnetic"}, "notes_on_the_results": {"notes": ["The direction of the lowest principal value lies 23° from the normal to a and c.", "The conductivity would be 12% higher without four-phonon scattering, and unchanged in the relaxation-time approximation.", "Our own correction for the longest sound waves, which phono3py's mesh samples poorly, gives 16% of the conductivity.", "The grains' walls are taken to scatter every phonon. The conductivity in grains includes 0.40 W/(m K) of tunnelling, which was calculated again with the walls' scattering added to the modes' widths. The values by axis within one grain include tunnelling.", "Tunnelling isn't calculated again for the mean values without four-phonon scattering and with one isotope of each element, but is held at 0.40 W/(m K).", "By the fitted force constants, the lowest optical mode at Γ is 74 cm⁻¹, with 60% of its kinetic energy on Sr and 27% on O; and the lowest mode of the waves that double the cell, at q = (1/2, 1/2, 0), is 56 cm⁻¹, with 43% of its kinetic energy on O (15% on O1), 19% on Mg, 16% on P (13% on P1) and 13% on Sr. A mode can be low because its atoms are heavy, so these shares needn't show which atom is held most loosely.", "A separate calculation of its harmonic spectrum, by frozen waves, found no imaginary mode at its own wavevectors."]}, "run_times": {"this_property": ["Drawing of randomly displaced supercells: 10 s on 4 vCPUs (Intel Xeon).", "r²SCAN+U single point, 74 runs (spin-polarised): from 19 s (156 atoms, 1 k-point) to 3.5 min (260 atoms, 4 k-points) on 16 vCPUs, summing to 92 min.", "PBEsol+U single point, 2 runs (52 atoms, spin-polarised): 12 s (18 k-points) and 51 s (72 k-points) on 16 vCPUs (Intel Xeon).", "PBEsol+U relaxation (52 atoms, 18 k-points, spin-polarised, 6 steps): 28 s on 16 vCPUs (Intel Xeon).", "PBEsol+U single point with band energies, 2 runs (52 atoms, 72 k-points, spin-polarised): 91 s (bands at 103 k-points) and 1.8 min (bands at 14 k-points) on 16 vCPUs (Intel Xeon).", "PBEsol+U DFPT permittivity and Born charges with their ground state (52 atoms, 36 k-points, further k-points of its own for the field's response, spin-polarised): 5.4 min on 16 vCPUs (Intel Xeon).", "phono3py and FourPhonon, phonon Boltzmann transport with three-phonon scattering and randomly sampled four-phonon processes, after a fit of force constants to given forces (26 atoms, 245 three-phonon q-points): 24 min on 16 vCPUs (AMD EPYC).", "Together these used 34 vCPU-hours."]}}